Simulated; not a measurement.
{"formula": "Cs8Au4Br3Cl", "space_group": "R-3m", "property": "Bader charges", "method": {"name": "r²SCAN+rVV10, with Bader's analysis of the density", "program": "our DFT code", "known_error": "In our tests on over 100 crystals, our DFT code's and VASP's mean charges of an element differed by 0.01 e in the median, and by about 0.3 e at most, in perchlorates, where our DFT code's match a calculation with all the electrons."}, "notes": ["A Bader charge is not an oxidation state: in a salt it's usually smaller, and in an alloy it also counts how the atoms share the space.", "Our own script averages the atoms' charges, and gives any maximum of the density on a bond between two like atoms of a non-metal or metalloid to those atoms.", "The values leave out spin–orbit coupling.", "The remaining notes are on the crystal's structure and ground state.", "In our tests on compounds of Rh, Ir, Pd, Pt or Au with oxygen or a halogen, the gap in r²SCAN+rVV10 was typically 30 to 50% narrower than HSE06's, which may itself be too wide."], "values": {"mean_charges_e": {"Cs": 0.81, "Au": -0.78, "Br": -0.83, "Cl": -0.86}, "mean_basin_volumes_Å3": {"Cs": 40.4, "Au": 51.1, "Br": 47.7, "Cl": 41.2}}, "structure": {"cell": {"a": 10.064, "c": 25.001}, "sites": [["Cs", "6c", 0, 0, 0.2504], ["Cs", "18h", 0.1635, 0.8365, 0.5821], ["Au", "3a", 0, 0, 0], ["Au", "9e", 0.5, 0, 0], ["Br", "9d", 0.5, 0, 0.5], ["Cl", "3b", 0, 0, 0.5]], "relaxed_in": "r²SCAN+rVV10", "starting_structure": "a calculated one from the Alexandria database"}, "ground_state": {"method": "r²SCAN+rVV10", "program": "our DFT code", "energy_above_hull_meV_per_atom": 79, "magnetic_order": "none"}, "notes_on_the_results": {"notes": ["The basins leave out 3% of the cell, where the density is under 0.001 electrons per bohr³."]}, "run_times": {"this_property": ["Our DFT code, r²SCAN+rVV10 single point with Bader charges (16 atoms, 4×4×4 k-mesh): 11 s on 16 vCPUs (AMD EPYC)."]}}